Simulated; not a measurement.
{"formula": "La3Ni2O7", "space_group": "Cmcm", "property": "optical response and colour of a metal", "method": {"name": "r²SCAN+U (U = 2.4 eV on Ni)", "program": "dft", "known_error": "In our tests on 21 metals, its reflectance near 633 nm missed the measured one by 4 percentage points in the median, but by 19 to 28 in copper, TiN and AuAl₂, and in an earlier test by 38 in VN."}, "notes": ["The spectrum is that of independent particles, without local fields or spin–orbit coupling. The free electrons' damping isn't calculated, but taken as 0.1 eV. The transitions between bands are smeared by 0.1 eV, and their lifetimes, which would smooth peaks and dips, are left out.", "A reflectance is a flat surface's at normal incidence, and the colour is that of its mirror reflection in daylight. They and ε are means over polarisations. The film is free-standing and has that mean ε, and the sunlight is AM1.5G. The sphere is far smaller than the wavelength, and a value for a range is a mean over photon energy.", "These are the figures of the magnetic order that is given, and can change much with that order. The plasma energy and colour can be far off if the moments are false. r²SCAN+U misplaces the f levels of La, so the transitions from or to them are unreliable.", "The lowest plasmon is taken as the first energy at which ε₁ rises through zero with an ε₂ under 2, or under 5 if that zero is sharp. The strongest peak of energy loss can lie far higher.", "The remaining notes are on the crystal's structure and ground state.", "r²SCAN+U can choose the wrong magnetic order, or give one to a crystal that really has none."], "caution": "The crystal's structure or ground state is in some doubt; see the notes after the results.", "values": {"unscreened_plasma_energy_of_free_electrons_eV": 1.87, "least_unscreened_plasma_energy_over_polarisations_eV": 0.31, "polarisation_of_plasmon_and_onset": "along c", "lowest_plasmon_eV": 1.26, "interband_onset_eV": null, "width_of_clear_window_above_plasmon_eV": 0.0, "reflectance_percent": {"450 nm": 13, "550 nm": 10, "633 nm": 11, "650 nm": 11}, "permittivity_at_633_nm": {"ε1": 3.5, "ε2": 1.6}, "interband_ε2": {"0.5 eV": 5.7, "0.75 eV": 7.4, "1 eV": 2.9, "1.25 eV": 1.9, "1.5 eV": 1.6, "2 eV": 1.5, "3 eV": 0.68, "5 eV": 1.7}, "colour_CIELAB": {"L*": 39, "a*": 3, "b*": -5, "C*": 6}, "sunlight_absorbed_by_an_opaque_piece_percent": 81, "daylight_through_a_10_nm_film_percent": 87, "width_of_hyperbolic_range_eV": 0.31, "absorption_of_a_small_sphere_in_water_um2_per_um3": {"400 to 700 nm": 4.4, "700 to 1350 nm": 12}, "mean_interband_ε2_from_800_to_2500_nm": 4.0}, "measured": ["Measured: plasma energy 0.478 eV (in the basal plane, 150 K, ab-plane reflectivity)."], "structure": {"cell": {"a": 20.246, "b": 5.532, "c": 5.43}, "sites": [["La", "4c", 0, 0.2512, 0.25], ["La", "8g", 0.1796, 0.239, 0.25], ["Ni", "8g", 0.0973, 0.748, 0.25], ["O", "4c", 0, 0.6854, 0.25], ["O", "8e", 0.0871, 0, 0], ["O", "8e", 0.3915, 0, 0], ["O", "8g", 0.2038, 0.7969, 0.25]], "relaxed_in": "r²SCAN+U (U = 2.4 eV on Ni)", "starting_structure": "a measured one from the Crystallography Open Database"}, "ground_state": {"method": "r²SCAN+U", "program": "dft", "energy_above_hull_meV_per_atom": 5, "magnetic_order": "ferromagnetic", "kind_of_order_is_decided_in_this_method": false}, "notes_on_the_results": {"notes": ["The free electrons' plasma energy is 1.87 eV (0.3 along a, 2.3 along b and 2.3 along c). The plasmon is given for light polarised along c, where the crystal conducts best. With the transitions between bands, the lowest plasmon lies at 1.26 eV, where that polarisation's ε₁ rises through zero and ε₂, with the free electrons' part, is 1.6. By axis, the lowest plasmons are: none under 8 eV along a, 1.22 eV along b and 1.26 eV along c.", "Up to 8 eV, the mean ε₂ of the transitions between bands has local peaks of 7.2 at 0.7 eV and 1.5 at 4.0 eV. For light polarised along c, the ε₂ of the transitions between bands is already over 1 at 0.3 eV, the lowest energy that is looked at, so no onset is given. But it falls under 1 higher up. Counting only energies below 5 eV, it stays there longest from 1.83 eV, and that stretch ends at 3.94 eV. It is over 1 at the plasmon, so no clear window, in which it would stay under 1, opens there.", "At 633 nm, by axis, ε is 4.5 + 2.9i along a, 3.1 + 0.84i along b and 2.7 + 0.93i along c. Depending on the polarisation, it reflects 18% along a, 9% along b and 7% along c, a contrast of 11 points.", "Between 0.5 and 5 eV, a small sphere of it in water absorbs with its most prominent peak at 1.08 eV, where its cross-section for each volume is 27 μm² per μm³ and ε is −2.8 + 2.7i for the polarisation that absorbs most. The sphere's plasmon needs ε₁ near −3.5 and a small ε₂.", "From 0.3 eV, the lowest energy that is looked at, to 0.61 eV the crystal is hyperbolic: ε₁ is negative for one polarisation and positive for another, and in both larger in size than ε₂. The loss matters least at 0.30 eV, where ε is 11 + 1.9i along a, −45 + 24i along b and −43 + 24i along c. Its upper end is set by the negative ε₁, where ε is −7.3 + 7.5i along b.", "The remaining notes are on the crystal's structure and ground state.", "The magnetic order is undecided, since the lowest states are too close to rank with confidence.", "The ground state's Fermi level lies about 1.4 eV below a gap of about 0.6 eV, with 2 holes between them for every 24 atoms.", "The crystal comes out as a metal with its U, which suits insulators: a U favours moments, and an order of charges or orbitals that would open a gap can be missed."]}, "run_times": {"this_property": ["r²SCAN+U single point with independent-particle optics (24 atoms, 480 k-points, 188 empty bands, spin-polarised): 4.9 h on 16 vCPUs (AMD EPYC)."]}}